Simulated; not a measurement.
{"formula": "Sr4Fe3IrO12", "space_group": "P4/m", "property": "a calculation that gave no result", "of": {"calculation": "magnetocrystalline anisotropy", "settings": {"functional": "r2SCAN", "self-consistent": false}}, "method": {"name": "magnetocrystalline anisotropy, for the crystal as relaxed in r²SCAN+U (U = 2.5 eV on Fe)", "program": "dft"}, "notes": ["The remaining notes are on the crystal's structure and ground state.", "The magnetic orders were compared without spin–orbit coupling, which is strong on Ir, and can change which is lowest.", "r²SCAN+U can choose the wrong magnetic order, or give one to a crystal that really has none."], "caution": "The crystal's structure or ground state is in some doubt; see the notes after the results.", "structure": {"cell": {"a": 5.465, "c": 8.012}, "sites": [["Sr", "4i", 0, 0.5, 0.2353], ["Fe", "1a", 0, 0, 0], ["Fe", "1b", 0, 0, 0.5], ["Fe", "1c", 0.5, 0.5, 0], ["Ir", "1d", 0.5, 0.5, 0.5], ["O", "2g", 0, 0, 0.2491], ["O", "2h", 0.5, 0.5, 0.2609], ["O", "4j", 0.2504, 0.2654, 0], ["O", "4k", 0.2029, 0.69, 0.5]], "relaxed_in": "r²SCAN+U (U = 2.5 eV on Fe)", "starting_structure": "a guess, made by putting other elements into another crystal's structure, and relaxing or resizing it with learned potentials"}, "ground_state": {"method": "r²SCAN+U", "program": "dft", "energy_above_hull_meV_per_atom": 0, "magnetic_order": "ferrimagnetic"}, "notes_on_the_results": {"notes": ["The anisotropy is not settled, since the spins' response to spin–orbit coupling comes out unstable. An unstable response may be the method's fault, or the calculated collinear order may be no minimum.", "The remaining notes are on the crystal's structure and ground state.", "The crystal has moments on Ir, which has no U, and in our tests on such compounds the gap in r²SCAN+U was typically a third of HSE06's."]}, "run_times": {"this_calculation": ["r²SCAN single point with force-theorem magnetic anisotropy, stopped by an error, 3 runs (20 atoms, 64 k-points, spin-polarised): 19 to 67 s each on 16 vCPUs (AMD EPYC), summing to 2.0 min."]}}